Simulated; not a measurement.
{"formula": "Sr2BeGe2O7", "space_group": "P-42_1m", "property": "spin–orbit splittings at the band edges", "method": {"name": "r²SCAN with spin–orbit coupling", "program": "dft", "known_error": "In our tests on 11 semiconductors with no atom heavier than tellurium, r²SCAN's split-off energies were typically 5% under the measured ones (in Carrier and Wei, arXiv:cond-mat/0403409), while its gaps are usually too narrow, and its spin splittings have had only one test against measurement (Sakano et al., arXiv:1205.3005)."}, "notes": ["The bands, and so the gap, were made self-consistent with spin–orbit coupling, with no atom moved.", "Coordinates of k are in the reciprocal axes of the conventional cell.", "The remaining notes are on the crystal's structure and ground state.", "The gap in r²SCAN is typically 20 to 30% too narrow, by our tests."], "structure": {"cell": {"a": 7.732, "c": 5.377}, "sites": [["Sr", "4e", 0.1643, 0.6643, 0.4884], ["Be", "2a", 0, 0, 0], ["Ge", "4e", 0.3501, 0.8501, 0.0285], ["O", "2c", 0, 0.5, 0.8323], ["O", "4e", 0.3615, 0.8615, 0.7089], ["O", "8f", 0.0849, 0.157, 0.8261]], "relaxed_in": "r²SCAN", "starting_structure": "a guess, made by putting other elements into another crystal's structure, and relaxing or resizing it with learned potentials"}, "values": {"r²SCAN_gap_without_the_coupling_eV": 4.44, "r²SCAN_gap_with_the_coupling_eV": 4.44, "valence_top_at": "near k = (0.29, 0.29, 0.5)", "conduction_bottom_at": "Γ", "valence_spin_splitting_meV": 1, "conduction_spin_splitting_meV": 0, "conduction_spin_splitting_coefficient_α_eV_Å": "under 0.05"}, "ground_state": {"method": "r²SCAN", "program": "dft", "energy_above_hull_meV_per_atom": 0, "magnetic_order": "none"}, "notes_on_the_results": {"notes": ["Without the coupling, neither edge is a threefold level that lies clear of the other bands, so no split-off energy is given.", "Spins at the valence edge: the band's two branches lie within 1 meV of each other. The edge is a valley away from the k-points at which time reversal makes them meet, so it has no linear coefficient.", "Spins at the conduction edge: the band's two branches lie within 1 meV of each other. Near Γ they have no splitting that is linear in k, or one with a coefficient under 0.05 eV Å."]}, "run_times": {"this_property": ["r²SCAN+SOC single point with band energies (24 atoms, 45 k-points, with a search for the band edges over many further k-points): 98 s on 16 vCPUs (Intel Xeon)."]}}